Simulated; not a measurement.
{"formula": "Ca5Pt2", "space_group": "C2/c", "property": "Bader charges", "method": {"name": "r²SCAN, with Bader's analysis of the density", "program": "our DFT code", "known_error": "In our tests on over 100 crystals, our DFT code's and VASP's mean charges of an element differed by 0.01 e in the median, and by about 0.3 e at most, in perchlorates, where our DFT code's match a calculation with all the electrons."}, "notes": ["Sites are numbered by element in the order of the structure's list, and are given only where an element's atoms differ by 0.05 e or more.", "A Bader charge is not an oxidation state: in a salt it's usually smaller, and in an alloy it also counts how the atoms share the space.", "Our own script averages the atoms' charges, and gives any maximum of the density on a bond between two like atoms of a non-metal or metalloid to those atoms.", "Electrons between the atoms, as in an electride, count as an atom's unless the density has a maximum there.", "The values leave out spin–orbit coupling."], "structure": {"cell": {"a": 16.141, "b": 6.672, "c": 7.614, "beta": 97.49}, "sites": [["Ca", "4e", 0, 0.0713, 0.25], ["Ca", "8f", 0.0891, 0.3935, 0.9173], ["Ca", "8f", 0.2169, 0.078, 0.3223], ["Pt", "8f", 0.111, 0.2142, 0.5838]], "relaxed_in": "r²SCAN", "starting_structure": "a calculated one from the Materials Project"}, "values": {"mean_charges_e": {"Ca": 1.2, "Pt": -2.99}, "charges_of_unlike_sites_e": {"Ca1": 1.27, "Ca2": 1.2, "Ca3": 1.15}, "mean_basin_volumes_Å3": {"Ca": 18.4, "Pt": 55.6}}, "ground_state": {"method": "r²SCAN", "program": "our DFT code", "energy_above_hull_meV_per_atom": 0, "magnetic_order": "none"}, "run_times": {"this_property": ["Our DFT code, r²SCAN single point with Bader charges (14 atoms, 240 k-points): 13 s on 16 vCPUs (AMD EPYC)."]}}